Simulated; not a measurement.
{"formula": "LiPd2Ge", "space_group": "Fm-3m", "property": "sound speeds, the Debye temperature, and rough estimates of the thermal conductivity", "method": {"name": "Christoffel's equation for sound, starting from the crystal as relaxed in r²SCAN+D3", "program": "dft", "run_in": "r²SCAN+D3", "by_quantity": ["Debye temperature, longitudinal speed of sound, transverse speed of sound: r²SCAN+D3, from the elastic constants"], "in_general": "The elastic constants, from strained cells in the ground state's own method, give the speeds and the Debye temperature. Cahill's model gives the conductivity of a glass, and Slack's formula a rough one for the crystal, with no scattering calculated and the anharmonicity guessed from Poisson's ratio. In our test on 51 measured crystals, with r²SCAN's elastic constants, Slack's was typically off by a factor of 2.6, either way. The ground state's own program gives the stresses. Our own scripts fit the elastic constants to them, and apply the published formulas."}, "structure": {"cell": {"a": 5.983}, "sites": [["Li", "4a", 0, 0, 0], ["Pd", "8c", 0.25, 0.25, 0.25], ["Ge", "4b", 0.5, 0.5, 0.5]], "relaxed_in": "r²SCAN+D3", "starting_structure": "a calculated one from the Materials Project"}, "values": {"longitudinal_sound_speed_of_a_polycrystal_in_km/s": 4.62, "shear_sound_speed_of_a_polycrystal_in_km/s": 2.01, "Debye_mean_of_the_sound_speeds_in_km/s": 2.14, "highest_sound_speed_in_any_direction_in_km/s": 5.23, "lowest_sound_speed_in_any_direction_in_km/s": 1.08, "acoustic_impedance_of_a_polycrystal_in_MRayl": 41.9, "Debye_temperature_from_the_elastic_constants_in_K": 268, "least_lattice_thermal_conductivity_at_300_K_by_Cahill's_model_in_W/(m_K)": 0.78, "lattice_thermal_conductivity_at_300_K_by_Slack's_formula_in_W/(m_K)": null}, "notes_on_the_results": {"notes": ["Sound, from the elastic constants by the DFT code's r²SCAN+D3: in a polycrystal 4.62 km/s lengthwise and 2.01 in shear, from a bulk modulus of 145 GPa, a shear modulus of 36.5 GPa and a density of 9.07 g/cm³. Its acoustic impedance is 41.9 MRayl.", "The three waves' speeds in km/s are 4.18, 2.93 and 2.93 along a. Over all directions they range from 1.08 to 5.23.", "Debye temperature: 268 K, from a mean speed of 2.14 km/s, which is over the single crystal's directions and weights the slowest waves most.", "Cahill's model gives 0.78 W/(m K) at 300 K for the conductivity that its lattice would have as a glass, which is roughly the least that it could have.", "In r²SCAN+D3 it is a metal, whose electrons carry and scatter heat, so Slack's estimate is left out."]}, "run_times": {"this_calculation": ["r²SCAN+D3 relaxation in a fixed cell for the elastic constants, 2 runs (4 atoms, 18×18×18 k-mesh, 3 steps): 17 to 46 s each on 16 vCPUs (AMD EPYC)."]}}